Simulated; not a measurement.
{"formula": "Cu2CdSnSe4", "space_group": "I-42m", "property": "relaxed structure and ground state", "method": {"name": "r²SCAN+rVV10", "program": "dft", "spin_orbit_shift_from": {"band gap": "r²SCAN+rVV10+SOC", "formation energy": "r²SCAN+rVV10+SOC"}, "in_general": "The crystal is relaxed with density functional theory in a plane-wave PAW code, using r²SCAN+rVV10, with spin. That is r²SCAN, a meta-GGA functional, with the nonlocal rVV10 term for dispersion forces. DFT starts from a learned potential's guess (PET-MAD or PET-OMat) where that lies near the starting structure, and from the starting structure too where the guess goes far. A few collinear magnetic orders are tried wherever a moment survives, and the relaxation keeps the starting symmetry unless such an order lowers it. All this is at 0 K, for perfectly ordered crystals, without zero-point energy, spin–orbit coupling or a Hubbard U."}, "values": {"volume_Å3_per_atom": 24.18, "density_g_per_cm3": 5.79, "formation_energy_eV_per_atom": -0.434, "cohesive_energy_eV_per_atom": 3.42, "band_gap_eV": 0.0, "formation_energy_with_spin_orbit_eV_per_atom": -0.432, "band_gap_with_spin_orbit_eV": 0.0, "magnetic_order": "none"}, "structure": {"cell": {"a": 5.824, "c": 11.403}, "sites": [["Cu", "4d", 0, 0.5, 0.25], ["Cd", "2a", 0, 0, 0], ["Sn", "2b", 0, 0, 0.5], ["Se", "8i", 0.2445, 0.2445, 0.3592]], "relaxed_in": "r²SCAN+rVV10", "starting_structure": "a measured one from the Crystallography Open Database", "before_relaxation": {"space_group": "I-42m", "cell": {"a": 5.834, "c": 11.404}, "sites": [["Cu", "4d", 0, 0.5, 0.25], ["Cd", "2a", 0, 0, 0], ["Sn", "2b", 0, 0, 0.5], ["Se", "8i", 0.2379, 0.2379, 0.3624]]}}, "measured": ["Measured at an unlisted temperature: a = 5.834 Å and c = 11.404 Å (Olekseyuk et al., Journal of Alloys and Compounds 340, 141, 2002; COD 1531985). The relaxed volume is 0.3% smaller. In the measured cell, the relaxed fractional coordinates put every atom within 0.07 Å of its measured place."], "notes_on_the_results": {"notes": ["Relaxed Cu₂CdSnSe₄: space group I-42m, 8 atoms in the primitive cell, 24.18 Å³ per atom, 5.79 g/cm³", "Neighbours: Cu has 4 Se at 2.41 Å [CuSe₄ tetrahedron, angles 106 to 118°]. Cd has 4 Se at 2.65 Å [CdSe₄ tetrahedron, angles 105 to 112°]. Sn has 4 Se at 2.58 Å [SnSe₄ tetrahedron, angles 103 to 113°]. Se has 2 Cu at 2.41 Å, 1 Sn at 2.58 Å and 1 Cd at 2.65 Å.", "Formation energy: −0.434 eV per atom, from fcc Cu (space group Fm-3m), hcp Cd (space group P6_3/mmc), grey Sn (space group Fd-3m) and trigonal Se (space group P3_121).", "Magnetism: no moments. No lower state came from starting with parallel spins.", "Band gap (r²SCAN+rVV10): none, or under 0.05 eV, as the valence and conduction bands touch or nearly do. They are at most 0.01 eV apart, and the search goes no further. The density of states at the Fermi level, averaged over about 0.1 eV, is under 0.02 per eV per atom.", "Band gap in r²SCAN+rVV10, with spin–orbit coupling: none, as the valence and conduction bands touch. Without it there is none, as they touch. The coupling hardly changes the density of states at the Fermi level.", "In r²SCAN+rVV10 the coupling raises the formation energy by 0.002 eV per atom, to −0.432."]}, "run_times": {"this_calculation": ["r²SCAN+rVV10 single point, 5 runs (8 atoms): from 17 s (200 k-points, light settings) to 32 s (200 k-points, spin-polarised, light settings) on 4 vCPUs (Intel Xeon), summing to 2.1 min.", "r²SCAN+rVV10 relaxation (8 atoms, 200 k-points, 5 steps): 9 s on 16 vCPUs (AMD EPYC).", "r²SCAN+rVV10 single point with band energies, 2 runs (8 atoms, 245 k-points): 17 s (bands at 336 k-points) and 19 s (bands at 105 k-points) on 16 vCPUs.", "r²SCAN+rVV10 single point with band energies, 2 runs (8 atoms, 245 k-points): 15 s (bands at 14 k-points) and 20 s (bands at 11 k-points) on 4 vCPUs (Intel Xeon).", "r²SCAN+rVV10 single point with density of states (8 atoms, 5×5×5 k-mesh, 10×10×10 k-mesh for the density of states): 20 s on 16 vCPUs (AMD EPYC).", "r²SCAN+rVV10+SOC single point with density of states (8 atoms, 5×5×5 k-mesh, 10×10×10 k-mesh for the density of states): 87 s on 16 vCPUs (Intel Xeon).", "r²SCAN+rVV10+SOC single point with band energies (8 atoms, 5×5×5 k-mesh, bands at 10 k-points): 14 s on 16 vCPUs (Intel Xeon).", "Together these used 55 vCPU-minutes."]}}